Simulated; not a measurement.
{"formula": "CeAgGe", "space_group": "P6_3mc", "property": "spontaneous polarisation and its reversal", "method": {"name": "r²SCAN, with a search for a non-polar structure from which the Berry phase could be followed, at 0 K", "program": "The DFT code, with our own scripts for that search", "known_error": "The error of these figures isn't known, since our tests against measurement counted no such run."}, "notes": ["The search went on to far references, which take a large shear, or a shift of over 1.2 Å for some atom or 0.56 Å as a root mean square.", "Of three far references that were found, DFT was given only the two that a learned potential, PET-OMat, chose after relaxing each itself. No value here is the potential's.", "References were sought only in the cell of the crystal's magnetic order. An antipolar order that needs a larger cell wasn't tried, and could lie far lower, even below the crystal.", "The remaining notes are on the crystal's structure and ground state.", "r²SCAN leaves the 4f electron of trivalent Ce at the Fermi level, which can make an insulator a metal. A partly filled 4f shell has several states in r²SCAN, and a calculation can end in one that is up to 0.1 eV per atom above the lowest.", "In our tests on intermetallic compounds and pnictides of trivalent Ce, HSE06 closed so narrow a gap in about half, and widened it in most others. So the gap in r²SCAN can be too wide as well as too narrow, and the crystal may be a metal.", "r²SCAN can choose the wrong magnetic order, or give one to a crystal that really has none."], "values": {"spontaneous_polarisation_μC_per_cm2": null, "switching_barrier_upper_bound_meV_per_atom": null, "polar_well_depth_upper_bound_meV_per_atom": null, "ideal_switching_field_upper_bound_MV_per_cm": null}, "structure": {"cell": {"a": 4.55, "c": 7.745}, "sites": [["Ce", "2a", 0, 0, 0], ["Ag", "2b", "1/3", "2/3", 0.2291], ["Ge", "2b", "1/3", "2/3", 0.7869]], "relaxed_in": "r²SCAN", "starting_structure": "a measured one from the Crystallography Open Database"}, "ground_state": {"method": "r²SCAN", "program": "dft", "energy_above_hull_meV_per_atom": 0, "magnetic_order": "antiferromagnetic"}, "notes_on_the_results": {"notes": ["This run failed a check, so its figures are only in these notes, as calculated, and aren't given as values. In r²SCAN the crystal's own gap is only 0.10 eV, under our limit of 0.15 eV, below which a Berry phase may not be converged.", "No polarisation or barrier is given. The reference is a non-polar structure halfway to the reversed crystal, but it came out with no gap, or nearly none, which in a magnet may be a failing of the calculation. Each atom is taken straight to a nearby place of its kind in the reversed copy, so routes on which a group turns far, and most on which layers slide, aren't tried.", "Relaxed with its symmetry held, the reference has space group P6_3/mmc, and came out 12.8 meV per atom above the crystal.", "With its own axes and origin, it has a = 4.531 Å and c = 7.849 Å, with Ce at 2a (0, 0, 0), Ag at 2c (1/3, 2/3, 0.25) and Ge at 2d (1/3, 2/3, 0.75).", "This reference did relax, but we give no depth for the polar well where a calculation on its route failed or is in doubt.", "A far one, in space group P6_3/mmc, lies 12.8 meV per atom above the crystal. It gives no polarisation, since it came out with no gap, or nearly none, which in a magnet may be a failing of the calculation.", "A far one, in space group P2/m, lies 505 meV per atom above the crystal. It gives no polarisation, since it came out with no gap, or nearly none, which in a magnet may be a failing of the calculation."]}, "run_times": {"this_property": ["r²SCAN relaxation, 6 runs (12 atoms, spin-polarised): from 87 s (72 k-points, 5 steps) to 5.8 min (72 k-points, 13 steps) on 16 vCPUs (AMD EPYC), summing to 18 min.", "r²SCAN single point, 3 runs (12 atoms, spin-polarised): from 89 s (350 k-points) to 3.0 min (270 k-points) on 16 vCPUs (AMD EPYC), summing to 6.0 min.", "The learned potential PET-OMat, screening of polarisation-switching paths (12 atoms, 3 paths): 20 s on 4 vCPUs (AMD EPYC).", "Together these used 6.4 vCPU-hours."]}}